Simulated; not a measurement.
{"formula": "AgAlSiS4", "space_group": "I-4", "property": "phonon spectrum", "method": {"name": "harmonic phonons by finite displacements in r²SCAN", "program": "The DFT code for the forces and phonopy 4.13 for the dynamical matrices, with our own scripts for the force constants, their interpolation and the sums", "known_error": "In our tests of r²SCAN on insulators without moments, the highest optical frequency at Γ, without any longitudinal shift, was typically 1.3% from the measured one (91 crystals) and the entropy at 298 K 1.2% (62), with nine in ten within about 6 and 4%, but one soft polar mode was 30% too low. Those tests had phonopy's usual interpolation, and not this one, which hasn't been tested against measurement. It's least sure for the softest sound waves, which it can make too stiff or too soft, and so for the displacements, above all in layers, chains or molecules."}, "notes": ["The force constants are from frozen waves at 4 distinct wavevectors, on a superlattice that is at least 11 Å across.", "The LO–TO splitting is from Born charges and ε∞ found by perturbation theory with r²SCAN.", "The optical frequencies at Γ are without the shift of the longitudinal modes.", "The sums over the modes are given whether or not the crystal survives to each temperature, and leave out anharmonicity and thermal expansion.", "An instability between the calculated wavevectors could be missed, as could a weak one to a uniform strain.", "The Debye temperature is that of a Debye spectrum with the same mean frequency, and can lie far from the usual one, which rests on the sound waves.", "Wavevectors q are in the reciprocal axes of the conventional cell.", "The remaining notes are on the crystal's structure and ground state.", "r²SCAN puts Cu's and Ag's filled d levels too high, so such a compound's gap is typically 0.6 to 1.1 eV too narrow, and can close."], "structure": {"cell": {"a": 5.732, "c": 9.427}, "sites": [["Ag", "2a", 0, 0, 0], ["Al", "2b", 0, 0, 0.5], ["Si", "2c", 0, 0.5, 0.25], ["S", "8g", 0.2057, 0.2527, 0.364]], "relaxed_in": "r²SCAN", "starting_structure": "a calculated one from the Alexandria database"}, "values": {"has_imaginary_modes": false, "highest_frequency_cm-1": 560, "optical_frequencies_at_gamma_cm-1": [65, 65, 79, 166, 166, 200, 217, 248, 248, 266, 296, 409, 429, 434, 434, 467, 524, 524], "highest_longitudinal_frequency_at_gamma_cm-1": 560, "frequencies_at_zone_boundary_cm-1": {"q = (1/2, 0, 1/2)": [43, 56, 60, 80, 105, 131, 146, 168, 193, 208, 220, 241, 263, 317, 382, 428, 443, 467, 480, 535, 549], "q = (0, 0, 1)": [45, 45, 59, 126, 126, 145, 145, 154, 191, 211, 221, 229, 229, 344, 349, 443, 443, 469, 513, 541, 541], "q = (1/2, 1/2, 0)": [50, 55, 56, 91, 118, 125, 136, 163, 196, 214, 214, 240, 259, 346, 365, 435, 436, 467, 485, 534, 547]}, "dispersion_cm-1": {"(ζ, 0, 0)": {"ζ = 0": [0, 0, 0, 65, 68, 79, 166, 168, 200, 217, 248, 251, 266, 296, 409, 429, 434, 460, 467, 524, 560], "ζ = 1/4*": [35, 39, 54, 70, 80, 92, 158, 163, 196, 215, 234, 250, 266, 305, 399, 429, 439, 461, 471, 528, 557], "ζ = 1/2*": [50, 56, 60, 89, 108, 118, 145, 157, 196, 204, 224, 245, 260, 322, 378, 433, 444, 463, 482, 535, 549], "ζ = 3/4*": [50, 52, 59, 111, 124, 134, 140, 160, 191, 211, 217, 234, 245, 338, 357, 442, 445, 464, 501, 539, 543], "ζ = 1": [45, 45, 59, 126, 126, 145, 145, 154, 191, 211, 221, 229, 229, 344, 349, 443, 443, 469, 513, 541, 541]}, "(ζ, ζ, 0)": {"ζ = 0": [0, 0, 0, 65, 68, 79, 166, 168, 200, 217, 248, 251, 266, 296, 409, 429, 434, 460, 467, 524, 560], "ζ = 1/8*": [27, 31, 43, 70, 71, 85, 162, 164, 197, 217, 243, 247, 267, 302, 404, 429, 436, 461, 469, 527, 558], "ζ = 1/4*": [42, 49, 60, 78, 93, 105, 150, 158, 195, 216, 231, 241, 267, 315, 393, 430, 438, 464, 474, 532, 551], "ζ = 3/8*": [49, 55, 58, 88, 109, 128, 136, 158, 196, 215, 220, 239, 262, 333, 378, 432, 438, 466, 481, 535, 547], "ζ = 1/2": [50, 55, 56, 91, 118, 125, 136, 163, 196, 214, 214, 240, 259, 346, 365, 435, 436, 467, 485, 534, 547]}, "(0, 0, ζ)": {"ζ = 0": [0, 0, 0, 65, 65, 80, 166, 166, 200, 231, 248, 248, 270, 296, 409, 434, 434, 436, 521, 524, 524], "ζ = 1/4*": [25, 25, 38, 70, 70, 83, 165, 165, 199, 229, 246, 246, 262, 303, 399, 436, 436, 445, 519, 526, 526], "ζ = 1/2*": [39, 39, 58, 88, 88, 104, 160, 160, 196, 223, 240, 240, 245, 316, 381, 439, 439, 457, 516, 532, 532], "ζ = 3/4*": [43, 43, 60, 111, 111, 136, 152, 152, 194, 216, 228, 233, 233, 330, 364, 442, 442, 466, 514, 538, 538], "ζ = 1": [45, 45, 59, 126, 126, 145, 145, 154, 191, 211, 221, 229, 229, 344, 349, 443, 443, 469, 513, 541, 541]}}, "density_of_states": {"bin_width_cm-1": 40, "percent_of_modes": [1, 14, 9, 11, 7, 12, 7, 2, 3, 4, 6, 10, 4, 10, 0]}, "mean_frequency_cm-1": 263, "mean_frequency_by_element_cm-1": {"Ag": 73, "Al": 326, "Si": 389, "S": 263}, "debye_temperature_of_the_mean_frequency_K": 504, "widest_gap_cm-1": 26, "branch_groups": [{"branches": 8, "range_cm-1": [0, 168], "kinetic_energy_percent": {"S": 48, "Ag": 35}}, {"branches": 5, "range_cm-1": [191, 270], "kinetic_energy_percent": {"S": 76, "Si": 10}}, {"branches": 2, "range_cm-1": [296, 409], "kinetic_energy_percent": {"S": 89}}, {"branches": 6, "range_cm-1": [428, 560], "kinetic_energy_percent": {"S": 43, "Si": 31, "Al": 26}}], "zero_point_energy_meV_per_atom": 48.8, "vibrational_free_energy_meV_per_atom": {"50 K": 48, "100 K": 45, "200 K": 30, "298 K": 5, "600 K": -108, "1000 K": -316}, "vibrational_entropy_J_per_K_mol_atoms": {"50 K": 3.6, "100 K": 9.4, "200 K": 19.6, "298 K": 27.5, "600 K": 43.4, "1000 K": 55.8}, "isochoric_heat_capacity_J_per_K_mol_atoms": {"50 K": 5.7, "100 K": 11.4, "200 K": 18.1, "298 K": 21.2, "600 K": 23.9, "1000 K": 24.5}, "isochoric_specific_heat_at_298_K_J_per_g_K": 0.509, "mean_on_site_force_constant_N_per_m": {"Ag": 49, "Al": 201, "Si": 302, "S": 167}, "rms_displacement_along_one_axis_at_298_K_Å": {"Ag": 0.148, "Al": 0.098, "Si": 0.095, "S": 0.109}, "rms_displacement_along_one_axis_at_0_K_Å": {"Ag": 0.052, "Al": 0.052, "Si": 0.049, "S": 0.054}, "rms_displacement_by_axis_at_298_K_Å": {"Ag": {"c": 0.152, "perpendicular to c": 0.147}, "Al": {"c": 0.101, "perpendicular to c": 0.097}, "Si": {"c": 0.092, "perpendicular to c": 0.096}, "S": {"c": 0.117, "perpendicular to c": 0.105}}}, "ground_state": {"method": "r²SCAN", "program": "dft", "energy_above_hull_meV_per_atom": 7, "magnetic_order": "none"}, "notes_on_the_results": {"notes": ["For the interpolation, each force constant, apart from the dipoles' part, which is summed by Ewald's method, is shared among its pair's periodic images, with weights that fall as the seventh power of their distance, and the shares are then adjusted to meet Born and Huang's conditions of rotational invariance and zero stress. That leaves the modes at the superlattice's own wavevectors as they were calculated.", "The zone's boundary is listed only where a wave doubles the cell. The softest mode there has 67% of its kinetic energy on Ag and 24% on S. Ag moves furthest.", "The dispersion's lines are in the reciprocal axes of the conventional cell, and run from Γ up to the wave that doubles the primitive cell. A point with * is interpolated, which is least sure for the lowest branches, and can make a real mode imaginary, or an imaginary one real. At ζ = 0 the longitudinal modes have their shift for that direction."]}, "run_times": {"this_property": ["r²SCAN single point, 51 runs: from 10 s (7 atoms, 128 k-points) to 30 s (14 atoms, 64 k-points) on 4 vCPUs (AMD EPYC), summing to 19 min.", "r²SCAN DFPT permittivity and Born charges with their ground state (7 atoms, 4×4×4 k-mesh, further k-points of its own for the field's response): 19 s on 4 vCPUs (AMD EPYC).", "phonopy, phonon spectrum and thermal properties from given force constants (7 atoms): 2 s on 4 vCPUs (AMD EPYC).", "phonopy, phonon spectrum and thermal properties from given force constants (7 atoms): 10 s on 1 vCPU (Intel Xeon).", "phonopy, phonon density of states from given force constants (7 atoms): 4 s on 1 vCPU (Intel Xeon).", "phonopy, phonon dispersion from given force constants (7 atoms): 1 s on 1 vCPU (Intel Xeon).", "Together these used 78 vCPU-minutes."]}}